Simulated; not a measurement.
{"formula": "CoV2Se4", "space_group": "C2/m", "property": "refractive index and optical absorption", "method": {"name": "r²SCAN by independent particles, moved to HSE06's gap, without excitons, local fields, phonons or spin–orbit coupling", "program": "dft"}, "notes": ["HSE06 can open a false gap in a magnetic chalcogenide, pnictide or intermetallic compound of V, Cr, Fe, Co or Ni that is really a metal, or make a real gap far too wide: in one of our tests three times the measured one.", "The remaining notes are on the crystal's structure and ground state.", "r²SCAN's large moments can open a gap in a chalcogenide or pnictide of Fe, Co or Ni that is really a metal, as FeSe is, though a real gap may also be over twice as wide.", "r²SCAN can choose the wrong magnetic order, or give one to a crystal that really has none."], "caution": "Some of these results are doubtful; see the notes after them.", "structure": {"cell": {"a": 13.132, "b": 3.644, "c": 6.22, "beta": 117.33}, "sites": [["Co", "2a", 0, 0, 0], ["V", "4i", 0.2549, 0, 0.2925], ["Se", "4i", 0.115, 0, 0.4517], ["Se", "4i", 0.3646, 0, 0.0248]], "relaxed_in": "r²SCAN", "starting_structure": "a calculated one from the Materials Project"}, "values": {"refractive_index_at_589_nm": null, "onset_of_direct_absorption_at_1_per_μm_eV": null}, "ground_state": {"method": "r²SCAN", "program": "dft", "energy_above_hull_meV_per_atom": 19, "magnetic_order": "antiferromagnetic", "kind_of_order_is_decided_in_this_method": false}, "notes_on_the_results": {"notes": ["The unshifted direct gap is under 0.15 eV. The dipoles grow as one over that gap, and a shift doesn't shrink them, so the absorption near the edge can be far too high. So none of the figures in these notes is given as a value.", "Optical spectrum by independent particles, in the DFT code with r²SCAN, without excitons, local fields, phonons or spin–orbit coupling. Every transition is moved up by 1.15 eV, which makes the least direct gap 1.27 eV, as in HSE06. The band gap in HSE06 is 0.95 eV, and without phonons nothing is absorbed between the two.", "The transition across r²SCAN's least direct gap is weak: its Kane energy 2|p|²/m is 0.19 eV, as a mean over polarisations. The first one at that point whose mean Kane energy is 1 eV or more lies 1.99 eV higher.", "Averaged over polarisations, absorption reaches 1 per μm (10⁴ cm⁻¹) at 1.27 eV, which is 0.32 eV above the band gap of 0.95 eV, and 10 per μm at 1.47 eV. At 589 nm (2.10 eV) it is 23 per μm.", "Some polarisation reaches 1 per μm at 1.27 eV, and at 1.38 eV all of them do, a spread of 0.11 eV.", "Up to 8 eV, the mean ε₂ has peaks of 13 at 1.7 eV, 15 at 2.3 eV and 12 at 4.6 eV.", "With the ions held, the mean permittivity is 14.37 in the static limit, for a long-wave index of 3.79 and a birefringence of 0.237. At 589 nm the mean refractive index is 4.39 (3.92 nearly perpendicular to the bc plane, 4.12 along b and 5.08 at 5° from c), with a birefringence of 1.160. That photon's energy lies above the direct gap, so the index there is the real part of a complex one, and can change fast with the wavelength. The mean index doesn't rise from 656 nm to 486, where it is 3.98 and 3.40, so it has no Abbe number.", "Sunlight (AM1.5G) offers 51.0 mA/cm² above the band gap of 0.95 eV, of which a film 500 nm thick on a mirror, with no reflection at its front, absorbs 36.7. With only the radiative loss of a perfect absorber with that gap, the film's efficiency would be 22.0%.", "The shift exceeds the gap that it corrects, so the strength of the absorption near the edge is uncertain. In a magnet one shift for all transitions is crude, and those within an ion's own shell, which colour many such crystals, are missing.", "The remaining notes are on the crystal's structure and ground state.", "The magnetic order is undecided, since the lowest states are too close to rank with confidence."], "on_the_method": {"known_error": "Our tests don't cover a spectrum that fails its checks."}}, "run_times": {"this_property": ["HSE06 single point with band energies, 2 runs (14 atoms, 36 k-points, bands at 6 k-points, spin-polarised): 5.1 to 14 min each on 16 vCPUs (AMD EPYC).", "PBEsol+U single point, 7 runs (14 atoms, 15 k-points, spin-polarised): 11 to 93 s each on 4 vCPUs (AMD EPYC), summing to 4.4 min.", "PBEsol+U search for the lowest filling of the orbitals (14 atoms, 15 k-points, spin-polarised, light settings): 2.1 min on 4 vCPUs (AMD EPYC).", "PBEsol+U single point, with its SCF unconverged (14 atoms, 15 k-points, spin-polarised): 56 s on 4 vCPUs (AMD EPYC).", "r²SCAN single point with independent-particle optics, 2 runs (14 atoms, 384 k-points, spin-polarised): 3.2 min (1 k-point for the optics, 48 empty bands) and 48 min (82 empty bands) on 16 vCPUs (AMD EPYC).", "Together these used 19 vCPU-hours."]}}